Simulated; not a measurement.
{"material": "amorphous SiO₂/largely crystalline HfO₂ with an oxide layer of Nd, at 3.6×10¹⁴ cations/cm²", "family": "thinner and thicker dipole layers between amorphous silica and largely crystalline hafnia", "design": {"dopant": "Nd", "codopant": null, "share": 50, "cations": 4}, "added_cations_1e14_per_cm2": {"Nd": 3.63}, "method": "Learned potentials made this structure. NEP89 quenched the two films, and PET-MAD relaxed them, and then, with every mass set to 25 u, melted the middle of the stack at 5000 K, held it at 3200 K for 4.5 ps, cooled it to 1400 K in 9 ps and then to 100 K, and relaxed it. r²SCAN in our DFT code at 500 eV (PAW, Γ point, dipole correction) then relaxed it for up to 12 steps, towards 0.12 eV/Å. Atoms tagged 0 stayed where the potentials put them, and those tagged 2 moved as one body. The undoped stacks' and crystalline oxides' values were calculated beforehand in our DFT code, with the same PAW files. A threshold shift is the vacuum step of a blank, which is the same stack with a layer of HfO₂, less this stack's. The learned potential is poor for open 4f shells, so it melted La in place of Nd, and only the DFT relaxation tells the two apart. There Nd is trivalent, with its 4f electrons held in the core, so their levels are left out of the gap. The blank's layer has as many cations as this one. What HSE06 adds to the blank is taken from a blank with eight. No cell was tested for whether bonds still join the silica to the hafnia.", "check_against_measurements": "At this dose the method failed its check. With La, Al and Y, mean shifts from the blank were 0.165 V off, where predicting no shift gives 0.166, though the three came out in the measured order. From the stack with no layer, which wasn't the check's zero, they were 0.05 V off. The measured values were interpolated or scaled from other doses, and the other elements and quantities are unchecked at this one. No measured shift was compared for Nd.", "limits": "There is no silicon channel, gate metal or fixed charge, and the layer was put at the interface by hand. The potentials have no explicit long-range electrostatics. PET-MAD's energies favour large dipoles more than r²SCAN's do, so it probably exaggerates differences between layers. The slab's free faces can set its gap. The melt's height is fixed by an assumed volume for each oxide, which the added thickness mostly repeats.", "note": "This is one small glass. Its step scatters from glass to glass by 0.6 to 1.2 V, depending on the layer, so only the mean of many is a prediction. A state's shares are as our DFT code divides it among the atoms, and another division would give other shares.", "caution": "Some of these results are doubtful; see the notes after them.", "zero_of_the_shifts": "The blank only adds HfO₂ to HfO₂, which should shift nothing, yet its vacuum step lies 0.21 ± 0.05 V from that of the stack with no layer, for an unknown cause. So the zero of these shifts is unsure by about that much, and those from the blank were mostly more negative than the measured ones.", "threshold_shift_of_all_cells_V": {"mean": -0.3, "standard_error": 0.073, "cells": 127, "mean_from_the_stack_with_no_layer": -0.086}, "r2SCAN": {"vacuum_step_hafnia_less_silica_eV": -0.98, "slab_gap_eV": 4.249, "highest_filled_state_shares": {"O": 0.95, "Si": 0.0, "Hf": 0.04, "Nd": 0.01}, "lowest_empty_state_shares": {"O": 0.42, "Si": 0.0, "Hf": 0.56, "Nd": 0.02}, "threshold_shift_V": -0.411, "largest_force_left_eV_per_angstrom": 0.073, "dopants": {"Nd": {"effective_coordination_number": 5.82, "oxygen_bond_angstrom": 2.399, "share_of_its_oxygens_on_Si": 0.63, "share_of_its_oxygens_on_Hf": 0.79}}, "Si_O_Si_bridges": 42, "oxygens_on_one_Si": 13, "O_O_bonds": 0}, "structure_from_the_learned_potentials": {"cell_angstrom": [10.5, 10.5, 29.0], "elements": "O O O O O O O O O O Si O O Si O Si O Si Si Si O O Si O Si Si O O O O O O O O O Si Si Si Si O O O O Si Si Si Si O O O O O O Si O Si Si Si O Si Si O O O Si O O O O O O O O O Hf O O Hf O O O O Hf Hf O Hf Hf O O O O O O O Hf Hf Hf O O O Hf O O O O Hf O O O O O Hf Hf O O O O Hf O O O Hf Hf O O Hf Hf O O O Hf O Hf O O Hf Hf O Hf O Hf O O O O O O O Nd Nd O Nd Nd O", "tags": "1111110101100110011011001100011111101000000011001010110101000101010000002122121222221111211211111221122111122212122222112121221122222111112122111111111111", "positions_angstrom": [[1.739, 5.124, 12.385], [3.319, 7.214, 12.91], [7.518, 8.854, 12.619], [1.124, 0.566, 10.689], [9.794, 5.196, 11.611], [6.125, 8.222, 14.75], [4.453, 9.65, 7.254], [1.876, 8.379, 15.888], [8.537, 1.467, 6.805], [8.189, 7.069, 10.927], [3.223, 5.781, 12.211], [7.376, 3.233, 5.492], [0.946, 4.693, 7.494], [3.927, 2.988, 12.956], [6.262, 0.04, 11.061], [6.876, 3.673, 9.416], [5.668, 2.308, 7.017], [6.281, 1.411, 14.204], [1.571, 2.156, 10.871], [7.638, 4.477, 6.533], [7.534, 4.636, 10.494], [6.961, 2.128, 9.881], [7.037, 1.801, 6.278], [3.736, 7.984, 9.313], [1.321, 9.855, 16.261], [10.278, 10.311, 10.073], [4.227, 7.091, 6.906], [0.634, 2.072, 7.086], [2.06, 8.692, 7.387], [7.526, 0.83, 13.262], [4.231, 4.561, 12.68], [3.686, 5.869, 10.638], [9.072, 10.29, 11.189], [0.464, 2.857, 11.823], [10.221, 10.112, 16.097], [10.15, 5.696, 7.518], [7.048, 7.419, 12.022], [1.544, 3.213, 7.823], [5.978, 0.838, 9.664], [6.539, 0.26, 5.9], [0.088, 8.867, 9.22], [5.784, 6.479, 8.883], [7.687, 3.846, 8.031], [4.573, 2.698, 8.143], [6.087, 6.496, 14.758], [4.727, 6.94, 10.044], [0.469, 8.68, 7.638], [9.09, 5.178, 6.393], [5.632, 7.562, 11.245], [5.279, 3.87, 9.058], [6.042, 4.744, 14.865], [10.352, 9.984, 6.862], [2.977, 2.323, 11.75], [7.624, 10.331, 11.965], [9.738, 0.863, 8.992], [0.331, 4.346, 12.484], [5.798, 6.813, 7.276], [8.803, 5.661, 10.454], [4.536, 1.378, 9.099], [9.944, 0.983, 7.392], [3.575, 8.362, 7.724], [6.963, 6.398, 13.281], [6.461, 5.6, 6.446], [3.335, 3.046, 14.475], [6.073, 9.755, 7.117], [5.306, 2.126, 13.094], [9.519, 5.755, 9.011], [6.605, 8.215, 6.965], [3.15, 3.108, 7.482], [6.627, 10.364, 8.533], [1.504, 2.949, 9.411], [10.481, 7.232, 7.121], [4.624, 1.266, 21.69], [1.414, 10.154, 17.904], [1.122, 7.987, 23.08], [1.119, 9.241, 21.497], [9.514, 2.422, 16.393], [6.37, 5.403, 21.98], [5.53, 0.35, 15.174], [1.124, 6.516, 21.692], [6.37, 4.028, 23.45], [8.118, 9.243, 21.497], [9.871, 5.404, 21.98], [4.623, 2.736, 23.082], [6.163, 7.922, 19.296], [0.963, 6.488, 16.67], [1.076, 3.89, 19.311], [2.822, 5.048, 19.757], [8.121, 6.519, 21.69], [8.185, 7.973, 17.901], [3.092, 2.6, 19.535], [1.124, 3.99, 21.5], [7.858, 0.287, 17.682], [2.276, 0.553, 15.751], [4.56, 4.0, 19.259], [1.363, 8.805, 19.436], [2.967, 1.21, 18.154], [2.873, 1.588, 23.507], [2.871, 4.029, 23.458], [6.344, 10.455, 19.912], [6.761, 6.357, 18.106], [9.866, 1.589, 23.507], [2.873, 6.84, 23.508], [2.376, 5.175, 15.847], [7.137, 6.49, 16.072], [9.87, 1.095, 17.786], [1.214, 2.193, 17.88], [6.371, 9.28, 23.455], [8.122, 1.271, 21.681], [4.621, 6.518, 21.688], [4.492, 6.525, 15.233], [9.869, 0.153, 21.981], [6.109, 1.384, 17.157], [6.37, 6.837, 23.507], [9.871, 6.839, 23.506], [4.627, 9.242, 21.495], [4.618, 3.991, 21.499], [2.871, 0.154, 21.98], [2.917, 10.473, 19.868], [9.817, 10.104, 19.627], [1.12, 1.266, 21.697], [4.637, 9.203, 19.435], [4.623, 7.987, 23.08], [9.89, 4.95, 19.946], [2.872, 9.28, 23.449], [8.121, 2.737, 23.076], [8.172, 3.767, 19.44], [6.393, 5.125, 19.849], [8.121, 3.995, 21.494], [6.376, 1.586, 23.504], [8.12, 7.988, 23.081], [9.87, 4.031, 23.451], [6.374, 0.151, 21.979], [3.123, 7.97, 19.187], [4.671, 0.012, 17.798], [4.264, 4.538, 15.817], [7.924, 9.368, 19.304], [10.315, 4.11, 13.992], [1.121, 2.739, 23.084], [0.63, 4.706, 17.566], [2.872, 5.401, 21.984], [9.866, 9.28, 23.452], [8.12, 4.903, 17.83], [0.523, 7.482, 18.331], [6.457, 2.695, 18.696], [4.998, 5.255, 17.657], [4.261, 2.697, 17.195], [9.862, 6.659, 15.602], [3.966, 8.74, 14.503], [8.396, 8.502, 15.648], [6.874, 2.335, 15.446], [1.224, 3.024, 15.591], [8.381, 4.381, 15.495], [9.616, 2.415, 19.29]]}, "structure_after_r2SCAN": {"cell_angstrom": [10.5, 10.5, 29.0], "elements": "O O O O O O O O O O Si O O Si O Si O Si Si Si O O Si O Si Si O O O O O O O O O Si Si Si Si O O O O Si Si Si Si O O O O O O Si O Si Si Si O Si Si O O O Si O O O O O O O O O Hf O O Hf O O O O Hf Hf O Hf Hf O O O O O O O Hf Hf Hf O O O Hf O O O O Hf O O O O O Hf Hf O O O O Hf O O O Hf Hf O O Hf Hf O O O Hf O Hf O O Hf Hf O Hf O Hf O O O O O O O Nd Nd O Nd Nd O", "tags": "1111110101100110011011001100011111101000000011001010110101000101010000002122121222221111211211111221122111122212122222112121221122222111112122111111111111", "positions_angstrom": [[1.655, 5.0, 12.234], [3.219, 7.088, 12.76], [7.488, 8.768, 12.623], [1.111, 0.481, 10.646], [9.718, 5.149, 11.61], [5.978, 7.883, 14.618], [4.453, 9.65, 7.254], [1.673, 7.876, 15.556], [8.537, 1.467, 6.805], [8.17, 7.088, 10.862], [3.135, 5.65, 12.088], [7.376, 3.233, 5.492], [0.946, 4.693, 7.494], [3.865, 2.795, 12.765], [6.262, -0.039, 11.011], [6.876, 3.673, 9.416], [5.668, 2.308, 7.017], [6.129, 1.2, 13.988], [1.512, 2.07, 10.792], [7.638, 4.477, 6.533], [7.503, 4.652, 10.484], [6.961, 2.125, 9.887], [7.037, 1.801, 6.278], [3.736, 7.984, 9.313], [1.084, 9.351, 15.855], [10.25, 10.274, 10.054], [4.227, 7.091, 6.906], [0.634, 2.072, 7.086], [2.06, 8.692, 7.387], [7.501, 0.759, 13.179], [4.085, 4.398, 12.595], [3.668, 5.77, 10.538], [9.058, 10.201, 11.164], [0.383, 2.746, 11.726], [10.001, 9.596, 15.608], [10.15, 5.696, 7.518], [7.013, 7.352, 11.971], [1.544, 3.213, 7.823], [5.978, 0.838, 9.664], [6.539, 0.26, 5.9], [0.088, 8.867, 9.22], [5.784, 6.479, 8.883], [7.687, 3.846, 8.031], [4.573, 2.698, 8.143], [5.944, 6.158, 14.523], [4.694, 6.899, 10.026], [0.469, 8.68, 7.638], [9.09, 5.178, 6.393], [5.583, 7.509, 11.239], [5.279, 3.87, 9.058], [5.917, 4.416, 14.496], [10.352, 9.984, 6.862], [2.943, 2.172, 11.57], [7.611, 10.231, 11.922], [9.738, 0.863, 8.992], [0.258, 4.228, 12.402], [5.798, 6.813, 7.276], [8.777, 5.664, 10.439], [4.536, 1.378, 9.099], [9.944, 0.983, 7.392], [3.575, 8.362, 7.724], [6.967, 6.22, 13.128], [6.461, 5.6, 6.446], [3.232, 2.652, 14.247], [6.073, 9.755, 7.117], [5.276, 1.991, 12.838], [9.519, 5.755, 9.011], [6.605, 8.215, 6.965], [3.15, 3.108, 7.482], [6.627, 10.364, 8.533], [1.504, 2.949, 9.411], [10.481, 7.232, 7.121], [4.359, 0.624, 21.306], [1.086, 9.661, 17.499], [0.857, 7.345, 22.695], [0.854, 8.598, 21.112], [9.352, 1.931, 15.912], [6.106, 4.76, 21.595], [5.317, 0.041, 14.778], [0.859, 5.873, 21.308], [6.105, 3.385, 23.065], [7.853, 8.6, 21.112], [9.606, 4.762, 21.595], [4.358, 2.093, 22.697], [5.891, 7.362, 18.918], [0.748, 6.012, 16.311], [0.831, 3.345, 18.91], [2.56, 4.467, 19.358], [7.856, 5.876, 21.305], [8.017, 7.405, 17.661], [2.815, 2.01, 19.223], [0.86, 3.347, 21.115], [7.631, -0.274, 17.249], [2.093, 0.019, 15.376], [4.31, 3.391, 18.882], [1.068, 8.29, 19.033], [2.701, 0.659, 17.815], [2.608, 0.945, 23.123], [2.606, 3.386, 23.074], [6.06, 9.89, 19.513], [6.58, 5.802, 17.816], [9.602, 0.947, 23.122], [2.608, 6.197, 23.123], [2.237, 4.744, 15.565], [6.97, 6.045, 15.834], [9.617, 0.599, 17.273], [0.982, 1.686, 17.494], [6.106, 8.637, 23.07], [7.857, 0.628, 21.297], [4.357, 5.875, 21.304], [4.35, 6.173, 15.01], [9.604, -0.489, 21.596], [5.827, 0.86, 16.862], [6.105, 6.194, 23.122], [9.606, 6.196, 23.121], [4.362, 8.6, 21.11], [4.354, 3.348, 21.114], [2.606, -0.489, 21.595], [2.644, 9.883, 19.483], [9.587, 9.518, 19.303], [0.856, 0.623, 21.312], [4.362, 8.611, 19.032], [4.358, 7.344, 22.695], [9.634, 4.338, 19.556], [2.607, 8.638, 23.064], [7.856, 2.095, 22.691], [7.911, 3.154, 19.073], [6.164, 4.531, 19.495], [7.856, 3.352, 21.109], [6.111, 0.944, 23.12], [7.856, 7.345, 22.696], [9.605, 3.388, 23.066], [6.109, -0.492, 21.594], [2.829, 7.447, 18.679], [4.385, -0.574, 17.374], [4.134, 4.188, 15.492], [7.694, 8.846, 18.946], [10.263, 3.9, 13.897], [0.856, 2.096, 22.699], [0.395, 4.174, 17.142], [2.607, 4.758, 21.6], [9.601, 8.638, 23.068], [7.881, 4.285, 17.464], [0.243, 6.934, 17.973], [6.184, 2.099, 18.426], [4.818, 4.717, 17.348], [4.015, 2.166, 16.948], [9.622, 6.221, 15.294], [3.816, 8.46, 14.453], [8.197, 8.033, 15.419], [6.591, 2.042, 15.331], [1.105, 2.635, 15.332], [8.218, 4.001, 15.201], [9.318, 1.801, 18.839]]}, "notes_on_the_results": {"known_limit": "Where our DFT code holds a lanthanide's 4f shell in the core, it uses pslibrary's PAW files with an added f projector. That projector was set by agreement with VASP, so a repeat in VASP isn't wholly independent. "}, "run_times": ["melt and quench of 2 cells with the learned potential PET-MAD, 64 runs (154 atoms): 2,499 to 5,071 s each on 4 vCPUs (AMD EPYC, Intel Xeon).", "r²SCAN relaxation in our DFT code, 127 runs (154 atoms): 107 to 627 s each on 16 vCPUs (AMD EPYC, Intel Xeon).", "HSE06 single point in our DFT code, 4 runs (154 atoms): 523 to 857 s each on 16 vCPUs (AMD EPYC, Intel Xeon)."]}